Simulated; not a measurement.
{"formula": "NH4K5Zn4Sn5S17", "space_group": "I-4m2", "property": "electronic permittivity and Born charges", "method": {"name": "HSE06 perturbation theory, with the ions held, on the structure from r²SCAN+rVV10", "program": "dft", "known_error": "In our tests of HSE06 on 19 crystals without moments, the electronic permittivity was typically 2% from the measured one, and at worst 35% too low, but no tested crystal was molecular or hydrogen-bonded."}, "notes": ["The indices and the reflectance, at normal incidence, hold well below the gap and above the vibrations, and the polarisability is by Clausius and Mossotti's relation. A single permittivity is a mean over directions, and the single index and the reflectance follow from the mean electronic permittivity. The principal indices are listed lowest first, and the birefringence is their spread.", "Tensors have x along a and y in the plane of a and b, and a Born tensor is that of the atom at its site's listed position, with a row for each direction of the field. An element's sites are numbered in the structure's order.", "The values leave out spin–orbit coupling.", "The remaining notes are on the crystal's structure and ground state.", "The gap in r²SCAN+rVV10 is typically 20 to 30% too narrow, by our tests."], "caution": "Some of these results are doubtful; see the notes after them.", "structure": {"cell": {"a": 13.813, "c": 9.343}, "sites": [["K", "2a", 0, 0, 0], ["K", "8g", 0.2636, 0.2636, 0], ["Zn", "8i", 0.1386, 0, 0.3583], ["Sn", "2c", 0, 0.5, 0.25], ["Sn", "8i", 0.224, 0, 0.7285], ["N", "2d", 0, 0.5, 0.75], ["H", "8i", 0.44, 0, 0.1855], ["S", "2b", 0, 0, 0.5], ["S", "8i", 0.2825, 0, 0.4886], ["S", "8i", 0.3585, 0, 0.9022], ["S", "16j", 0.1363, 0.1428, 0.7872]], "relaxed_in": "r²SCAN+rVV10", "starting_structure": "a measured one from the Crystallography Open Database"}, "values": {"electronic_permittivity": 3.85, "refractive_index": 1.96, "principal_refractive_indices": [1.901, 1.994, 1.994], "birefringence": 0.093, "reflectance_below_the_gap": 0.106, "electronic_polarisability_Å3_per_formula_unit": 104, "electronic_permittivity_tensor": [[3.97, 0, 0], [0, 3.97, 0], [0, 0, 3.61]], "born_charges_e": [{"site": "K1", "mean": 1.15, "tensor": [[0.93, 0, 0], [0, 0.93, 0], [0, 0, 1.59]]}, {"site": "K2", "mean": 1.19, "tensor": [[1.24, 0.3, -0.21], [0.3, 1.24, 0.21], [-0.2, 0.2, 1.1]]}, {"site": "Zn", "mean": 1.79, "tensor": [[1.56, 0, 0.39], [0, 2.05, 0], [0.41, 0, 1.75]]}, {"site": "Sn1", "mean": 3.05, "tensor": [[4.04, 0, 0], [0, 4.04, 0], [0, 0, 1.09]]}, {"site": "Sn2", "mean": 2.51, "tensor": [[3.33, 0, 0.88], [0, 2.12, 0], [0.13, 0, 2.08]]}, {"site": "N", "mean": -0.66, "tensor": [[-0.49, 0, 0], [0, -0.49, 0], [0, 0, -1.02]]}, {"site": "H", "mean": 0.57, "tensor": [[0.49, 0, 0.12], [0, 0.42, 0], [0.16, 0, 0.81]]}, {"site": "S1", "mean": -1.7, "tensor": [[-1.73, 0, 0], [0, -1.73, 0], [0, 0, -1.64]]}, {"site": "S2", "mean": -1.58, "tensor": [[-1.72, 0, -0.35], [0, -1.05, 0], [-0.3, 0, -1.96]]}, {"site": "S3", "mean": -1.73, "tensor": [[-3.02, 0, -0.45], [0, -0.97, 0], [-0.36, 0, -1.2]]}, {"site": "S4", "mean": -1.61, "tensor": [[-1.99, 0.35, -0.31], [0.31, -1.54, -0.06], [-0.29, -0.1, -1.3]]}]}, "ground_state": {"method": "r²SCAN+rVV10", "program": "dft", "energy_above_hull_meV_per_atom": 17, "magnetic_order": "none"}, "notes_on_the_results": {"notes": ["The structure's stability wasn't tested in HSE06. In r²SCAN+rVV10 a vibration at Γ is imaginary, at 65i cm⁻¹."]}, "run_times": {"this_property": ["HSE06 single point (36 atoms, 2×2×2 k-mesh): 41 s on 16 vCPUs (Intel Xeon).", "HSE06 DFPT permittivity and Born charges with their ground state (36 atoms, 2×2×2 k-mesh, further k-points of its own for the field's response): 6.1 min on 32 vCPUs (Intel Xeon).", "Together these used 3.4 vCPU-hours."]}}